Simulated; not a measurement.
{"formula": "RhPd6Cu", "space_group": "P4/mmm", "property": "Bader charges", "method": {"name": "r²SCAN, with Bader's analysis of the density", "program": "our DFT code", "known_error": "In our tests on over 100 crystals, our DFT code's and VASP's mean charges of an element differed by 0.01 e in the median, and by about 0.3 e at most, in perchlorates, where our DFT code's match a calculation with all the electrons."}, "notes": ["A Bader charge is not an oxidation state: in a salt it's usually smaller, and in an alloy it also counts how the atoms share the space.", "Our own script averages the atoms' charges, and gives any maximum of the density on a bond between two like atoms of a non-metal or metalloid to those atoms.", "Electrons between the atoms, as in an electride, count as an atom's unless the density has a maximum there.", "The remaining notes are on the crystal's structure and ground state.", "r²SCAN can give a metal moments that are too large, or that the real one lacks, and can choose the wrong order."], "caution": "The crystal's structure or ground state is in some doubt; see the notes after the results.", "structure": {"cell": {"a": 3.872, "c": 7.723}, "sites": [["Rh", "1a", 0, 0, 0], ["Pd", "1c", 0.5, 0.5, 0], ["Pd", "1d", 0.5, 0.5, 0.5], ["Pd", "4i", 0, 0.5, 0.2533], ["Cu", "1b", 0, 0, 0.5]], "relaxed_in": "r²SCAN", "starting_structure": "a calculated one from the Alexandria database"}, "values": {"mean_charges_e": {"Rh": 0.15, "Pd": -0.07, "Cu": 0.28}, "mean_basin_volumes_Å3": {"Rh": 14.7, "Pd": 15.0, "Cu": 11.3}}, "ground_state": {"method": "r²SCAN", "program": "our DFT code", "energy_above_hull_meV_per_atom": 34, "magnetic_order": "ferromagnetic"}, "notes_on_the_results": {"notes": ["The remaining notes are on the crystal's structure and ground state.", "The ground state leaves out spin–orbit coupling, which is strong on Rh, and can change or remove the moments, and with them the order and any gap."]}, "run_times": {"this_property": ["Our DFT code, r²SCAN single point with Bader charges (8 atoms, 784 k-points, spin-polarised): 81 s on 4 vCPUs (AMD EPYC)."]}}